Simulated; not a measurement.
{"material": "V(110) on Ti-ended Ti₅Si₃(10−11) (Mn₅Si₃ structure)", "family": "metal films on silicides and a germanide", "design": {"metal": "V(110)", "substrate": "Ti5Si3(10-11):Ti"}, "interface": "V(110) on Ti-ended Ti₅Si₃(10−11) (Mn₅Si₃ structure)", "metal_structure": "bcc", "model": "A clean film on a clean face, at 0 K. It is strained to a common cell with at least six of its atoms to a layer, and never to a smaller one or a multiple of that, even where the two lattices match, so it usually meets the face at many different sites. The work of adhesion is the work to part them, or twice the metal's surface energy if that is less. The contact angle follows from it by the Young–Dupré equation.", "method": "r²SCAN+rVV10 with PAW at 450 eV, in the DFT code. The learned potential PET-MAD searched for the face's reconstruction and the film's placing, and DFT relaxed the lowest that it found, with the ceramic's lower half held and the film's outer layers rigid. There is no dipole correction. Each material's crystal and surface energy, and an insulator's band edges, were calculated once beforehand, and aren't among this design's timed runs.", "check_against_measurements": {"summary": "No measurement of wetting was found for these crystals, so the values are unchecked. On insulating oxides and halides, the same method's changes were 0.73 J/m² off, against 0.84 for predicting none.", "properties": {}}, "warnings": ["This face's ending names its highest atoms, or an ionic crystal's highest cation, which needn't make up its whole outer plane."], "caution": "Some of these results are doubtful; see the notes after them.", "work_of_adhesion_J_per_m2": 4.28, "work_to_part_J_per_m2": 4.28, "work_to_part_before_sides_relax_J_per_m2": 4.93, "work_to_part_by_PET_MAD_J_per_m2": 3.85, "given_back_as_sides_relax_J_per_m2": {"film": 0.45, "ceramic": 0.19}, "contact_angle_degrees": 62, "metal_surface_energy_J_per_m2": 2.92, "ceramic_surface_energy_mean_of_both_faces_J_per_m2": 2.6, "first_layer_above_highest_ceramic_atom_angstrom": 1.64, "first_layer_to_nearest_ceramic_atom": {"V–Ti": {"least_angstrom": 2.13, "mean_angstrom": 2.61, "film_atoms": 18, "film_atoms_near_the_least": 5, "near_means_within_angstrom": 0.35}, "V–Si": {"least_angstrom": 2.43, "mean_angstrom": 2.87, "film_atoms": 18, "film_atoms_near_the_least": 12, "near_means_within_angstrom": 0.35}}, "in_the_top_angstrom_of_a_cell_of_the_bare_face": "5 Ti and 2 Si", "area_angstrom2": 122.1, "film_principal_strains": [0.0622, 0.0196], "angle_as_laid_between_film_shortest_in_plane_bond_and_face_shortest_repeat_degrees": 20.2, "k_mesh": [4, 2, 1], "crystals": ["Ti₅Si₃ is indexed in P63/mcm, with a = 7.432 Å, c = 5.100 Å, as DFT relaxed it. It started from the Crystallography Open Database's entry 1541130, which PET-MAD relaxed first."], "structure_relaxed_by_PET_MAD": {"cell_angstrom": [[3.064, -6.771, 0.0], [14.963, 6.771, 0.0], [0.0, 0.0, 29.908]], "elements": ["Ti", "Ti", "Ti", "Ti", "Si", "Si", "Ti", "Ti", "Ti", "Ti", "Si", "Si", "Ti", "Ti", "Si", "Si", "Ti", "Ti", "Ti", "Ti", "Si", "Si", "Ti", "Ti", "Ti", "Ti", "Si", "Si", "Ti", "Ti", "Si", "Si", "Ti", "Ti", "Ti", "Ti", "Si", "Si", "Ti", "Ti", "Ti", "Ti", "Si", "Si", "Ti", "Ti", "Si", "Si", "Ti", "Ti", "Ti", "Ti", "Si", "Si", "Ti", "Ti", "Ti", "Ti", "Si", "Si", "Ti", "Ti", "Si", "Si", "Ti", "Ti", "Ti", "Ti", "Si", "Si", "Ti", "Ti", "Ti", "Ti", "Si", "Si", "Ti", "Ti", "Si", "Si", "Ti", "Ti", "Ti", "Ti", "Si", "Si", "Ti", "Ti", "Ti", "Ti", "Si", "Si", "Ti", "Ti", "Si", "Si", "V", "V", "V", "V", "V", "V", "V", "V", "V", "V", "V", "V", "V", "V", "V", "V", "V", "V", "V", "V", "V", "V", "V", "V", "V", "V", "V", "V", "V", "V", "V", "V", "V", "V", "V", "V", "V", "V", "V", "V", "V", "V", "V", "V", "V", "V", "V", "V", "V", "V", "V", "V", "V", "V", "V", "V", "V", "V", "V", "V", "V", "V", "V", "V", "V", "V", "V", "V", "V", "V", "V", "V"], "positions_angstrom": [[11.317, 4.125, 16.564], [5.412, -2.539, 16.557], [16.288, 4.394, 16.281], [10.272, -2.922, 16.302], [14.129, -0.121, 16.166], [5.389, 0.016, 16.221], [16.998, -0.45, 16.208], [7.874, -0.609, 16.193], [9.228, 1.98, 15.806], [3.228, -4.398, 15.83], [10.492, -0.328, 16.155], [1.562, 0.277, 16.368], [12.245, 1.524, 15.62], [6.551, -5.069, 15.674], [13.816, 3.702, 15.839], [7.795, -2.966, 15.378], [12.348, -1.586, 14.794], [3.41, -1.365, 14.903], [15.337, 1.805, 14.989], [6.311, 1.875, 14.643], [10.83, 3.241, 14.168], [4.895, -3.426, 14.16], [12.318, 5.441, 14.216], [6.312, -1.183, 14.119], [15.227, 4.771, 13.781], [9.361, -1.834, 13.794], [17.207, 0.527, 13.829], [8.231, 0.514, 13.782], [10.828, 0.736, 13.578], [1.756, 0.758, 13.714], [13.455, 0.4, 13.505], [4.373, 0.467, 13.398], [8.525, 2.862, 12.852], [2.559, -3.888, 12.873], [13.112, 2.854, 12.902], [7.142, -3.852, 12.853], [11.308, -1.44, 12.247], [2.284, -1.407, 12.31], [13.885, -1.84, 12.172], [4.862, -1.816, 12.14], [15.348, 0.857, 11.851], [6.322, 0.844, 11.797], [13.395, 5.185, 11.842], [7.457, -1.561, 11.814], [9.395, 0.175, 11.492], [0.359, 0.175, 11.532], [10.778, 2.398, 11.474], [4.813, -4.377, 11.498], [15.363, 3.892, 10.842], [9.413, -2.878, 10.842], [12.389, 0.508, 10.842], [3.375, 0.508, 10.842], [16.982, 1.991, 10.234], [7.968, 1.991, 10.234], [12.412, -2.539, 10.189], [3.399, -2.539, 10.189], [12.416, 3.558, 9.853], [6.466, -3.212, 9.853], [14.334, -0.794, 9.799], [5.32, -0.794, 9.799], [13.876, 6.239, 9.484], [7.926, -0.532, 9.484], [10.522, -0.913, 9.426], [1.508, -0.913, 9.426], [14.673, 1.546, 8.8], [5.66, 1.546, 8.8], [10.206, 1.57, 8.846], [4.256, -5.201, 8.846], [14.302, 3.977, 8.15], [8.352, -2.794, 8.15], [10.954, -3.182, 8.166], [1.94, -3.182, 8.166], [12.413, -0.475, 7.784], [3.4, -0.475, 7.784], [10.524, 3.932, 7.892], [4.575, -2.839, 7.892], [15.479, -1.081, 7.456], [6.465, -1.081, 7.456], [16.929, 1.095, 7.441], [7.916, 1.095, 7.441], [12.43, 2.54, 6.953], [6.48, -4.231, 6.953], [9.557, -0.859, 6.923], [0.543, -0.859, 6.923], [14.038, 0.689, 6.247], [5.025, 0.689, 6.247], [15.476, 2.793, 6.05], [6.462, 2.793, 6.05], [9.657, 2.32, 6.084], [3.708, -4.45, 6.084], [11.524, -2.214, 5.814], [2.51, -2.214, 5.814], [10.97, 4.899, 5.5], [5.021, -1.872, 5.5], [13.635, 4.437, 5.65], [7.685, -2.334, 5.65], [21.303, -2.743, 18.229], [19.376, -0.917, 18.472], [20.78, -5.709, 18.234], [24.064, -1.159, 18.449], [21.784, 0.18, 18.059], [23.212, -4.642, 18.16], [26.499, 0.198, 18.318], [24.484, 1.662, 17.886], [25.725, -3.279, 17.982], [28.916, 1.226, 18.134], [26.987, 3.077, 18.233], [28.068, -1.809, 18.332], [31.399, 1.98, 17.948], [29.461, 3.919, 18.706], [30.514, -0.862, 17.906], [18.901, -3.965, 18.108], [31.966, 4.757, 18.289], [33.252, -0.053, 18.348], [21.072, -4.155, 20.234], [19.212, -2.315, 20.326], [17.332, -0.341, 20.3], [23.556, -2.977, 20.191], [21.7, -1.083, 20.249], [19.863, 0.775, 20.274], [26.025, -1.777, 20.242], [24.167, 0.178, 20.211], [22.304, 1.965, 20.128], [28.511, -0.573, 20.238], [26.651, 1.332, 20.267], [24.756, 3.123, 20.186], [31.007, 0.474, 20.159], [29.16, 2.34, 20.344], [27.237, 4.321, 20.268], [33.512, 1.571, 20.201], [31.69, 3.407, 20.262], [29.804, 5.413, 20.391], [21.362, -2.549, 22.303], [19.509, -0.668, 22.303], [20.72, -5.558, 22.303], [23.855, -1.42, 22.303], [22.003, 0.461, 22.303], [23.214, -4.43, 22.303], [26.349, -0.292, 22.303], [24.497, 1.589, 22.303], [25.708, -3.301, 22.303], [28.843, 0.837, 22.303], [26.991, 2.718, 22.303], [28.202, -2.173, 22.303], [31.337, 1.965, 22.303], [29.484, 3.846, 22.303], [30.696, -1.044, 22.303], [18.868, -3.677, 22.303], [31.978, 4.974, 22.303], [33.19, 0.084, 22.303], [21.041, -4.053, 24.408], [19.188, -2.173, 24.408], [17.336, -0.292, 24.408], [23.535, -2.925, 24.408], [21.682, -1.044, 24.408], [19.83, 0.837, 24.408], [26.029, -1.796, 24.408], [24.176, 0.084, 24.408], [22.324, 1.965, 24.408], [28.522, -0.668, 24.408], [26.67, 1.213, 24.408], [24.817, 3.094, 24.408], [31.016, 0.46, 24.408], [29.164, 2.341, 24.408], [27.311, 4.222, 24.408], [33.51, 1.589, 24.408], [31.658, 3.47, 24.408], [29.805, 5.351, 24.408]]}, "structure_relaxed_by_DFT": {"cell_angstrom": [[3.064, -6.771, 0.0], [14.963, 6.771, 0.0], [0.0, 0.0, 29.908]], "elements": ["Ti", "Ti", "Ti", "Ti", "Si", "Si", "Ti", "Ti", "Ti", "Ti", "Si", "Si", "Ti", "Ti", "Si", "Si", "Ti", "Ti", "Ti", "Ti", "Si", "Si", "Ti", "Ti", "Ti", "Ti", "Si", "Si", "Ti", "Ti", "Si", "Si", "Ti", "Ti", "Ti", "Ti", "Si", "Si", "Ti", "Ti", "Ti", "Ti", "Si", "Si", "Ti", "Ti", "Si", "Si", "Ti", "Ti", "Ti", "Ti", "Si", "Si", "Ti", "Ti", "Ti", "Ti", "Si", "Si", "Ti", "Ti", "Si", "Si", "Ti", "Ti", "Ti", "Ti", "Si", "Si", "Ti", "Ti", "Ti", "Ti", "Si", "Si", "Ti", "Ti", "Si", "Si", "Ti", "Ti", "Ti", "Ti", "Si", "Si", "Ti", "Ti", "Ti", "Ti", "Si", "Si", "Ti", "Ti", "Si", "Si", "V", "V", "V", "V", "V", "V", "V", "V", "V", "V", "V", "V", "V", "V", "V", "V", "V", "V", "V", "V", "V", "V", "V", "V", "V", "V", "V", "V", "V", "V", "V", "V", "V", "V", "V", "V", "V", "V", "V", "V", "V", "V", "V", "V", "V", "V", "V", "V", "V", "V", "V", "V", "V", "V", "V", "V", "V", "V", "V", "V", "V", "V", "V", "V", "V", "V", "V", "V", "V", "V", "V", "V"], "positions_angstrom": [[11.361, 4.133, 16.528], [5.389, -2.546, 16.549], [16.336, 4.348, 16.281], [10.194, -2.902, 16.329], [14.096, -0.124, 16.128], [5.349, 0.002, 16.211], [16.982, -0.504, 16.216], [7.848, -0.603, 16.194], [9.205, 2.008, 15.815], [3.251, -4.452, 15.804], [10.457, -0.322, 16.136], [1.556, 0.216, 16.33], [12.224, 1.534, 15.625], [6.522, -5.088, 15.662], [13.864, 3.668, 15.837], [7.766, -2.972, 15.375], [12.31, -1.611, 14.79], [3.394, -1.403, 14.856], [15.358, 1.773, 15.002], [6.286, 1.859, 14.657], [10.806, 3.238, 14.145], [4.894, -3.446, 14.134], [12.328, 5.424, 14.215], [6.301, -1.189, 14.124], [15.239, 4.782, 13.778], [9.356, -1.842, 13.789], [17.226, 0.514, 13.843], [8.227, 0.521, 13.798], [10.834, 0.734, 13.569], [1.769, 0.757, 13.681], [13.466, 0.399, 13.542], [4.365, 0.458, 13.394], [8.514, 2.854, 12.82], [2.553, -3.91, 12.854], [13.108, 2.853, 12.91], [7.143, -3.862, 12.844], [11.302, -1.448, 12.247], [2.291, -1.42, 12.31], [13.88, -1.836, 12.171], [4.868, -1.826, 12.133], [15.354, 0.842, 11.86], [6.329, 0.848, 11.812], [13.4, 5.175, 11.846], [7.462, -1.563, 11.824], [9.389, 0.178, 11.495], [0.356, 0.17, 11.529], [10.788, 2.4, 11.482], [4.822, -4.376, 11.495], [15.363, 3.892, 10.842], [9.413, -2.878, 10.842], [12.389, 0.508, 10.842], [3.375, 0.508, 10.842], [16.982, 1.991, 10.234], [7.968, 1.991, 10.234], [12.412, -2.539, 10.189], [3.399, -2.539, 10.189], [12.416, 3.558, 9.853], [6.466, -3.212, 9.853], [14.334, -0.794, 9.799], [5.32, -0.794, 9.799], [13.876, 6.239, 9.484], [7.926, -0.532, 9.484], [10.522, -0.913, 9.426], [1.508, -0.913, 9.426], [14.673, 1.546, 8.8], [5.66, 1.546, 8.8], [10.206, 1.57, 8.846], [4.256, -5.201, 8.846], [14.302, 3.977, 8.15], [8.352, -2.794, 8.15], [10.954, -3.182, 8.166], [1.94, -3.182, 8.166], [12.413, -0.475, 7.784], [3.4, -0.475, 7.784], [10.524, 3.932, 7.892], [4.575, -2.839, 7.892], [15.479, -1.081, 7.456], [6.465, -1.081, 7.456], [16.929, 1.095, 7.441], [7.916, 1.095, 7.441], [12.43, 2.54, 6.953], [6.48, -4.231, 6.953], [9.557, -0.859, 6.923], [0.543, -0.859, 6.923], [14.038, 0.689, 6.247], [5.025, 0.689, 6.247], [15.476, 2.793, 6.05], [6.462, 2.793, 6.05], [9.657, 2.32, 6.084], [3.708, -4.45, 6.084], [11.524, -2.214, 5.814], [2.51, -2.214, 5.814], [10.97, 4.899, 5.5], [5.021, -1.872, 5.5], [13.635, 4.437, 5.65], [7.685, -2.334, 5.65], [21.288, -2.791, 18.227], [19.378, -0.934, 18.459], [20.762, -5.735, 18.185], [24.06, -1.171, 18.431], [21.75, 0.167, 18.037], [23.158, -4.671, 18.124], [26.491, 0.273, 18.286], [24.437, 1.666, 17.874], [25.681, -3.356, 17.961], [28.915, 1.218, 18.1], [26.983, 3.119, 18.206], [28.052, -1.766, 18.321], [31.391, 1.901, 17.932], [29.473, 3.89, 18.646], [30.531, -0.862, 17.884], [18.868, -3.971, 18.057], [31.97, 4.713, 18.274], [33.246, -0.087, 18.31], [21.041, -4.17, 20.148], [19.196, -2.339, 20.254], [17.328, -0.341, 20.212], [23.546, -2.997, 20.13], [21.691, -1.101, 20.166], [19.849, 0.764, 20.214], [26.013, -1.794, 20.157], [24.142, 0.187, 20.151], [22.272, 1.972, 20.078], [28.499, -0.573, 20.156], [26.645, 1.339, 20.195], [24.737, 3.116, 20.112], [30.991, 0.464, 20.078], [29.153, 2.344, 20.261], [27.24, 4.323, 20.168], [33.495, 1.555, 20.12], [31.677, 3.393, 20.189], [29.807, 5.411, 20.303], [21.354, -2.55, 22.154], [19.501, -0.67, 22.154], [20.712, -5.56, 22.154], [23.848, -1.422, 22.154], [21.995, 0.459, 22.154], [23.206, -4.431, 22.154], [26.341, -0.293, 22.154], [24.489, 1.587, 22.154], [25.7, -3.303, 22.154], [28.835, 0.835, 22.154], [26.983, 2.716, 22.154], [28.194, -2.174, 22.154], [31.329, 1.964, 22.154], [29.477, 3.844, 22.154], [30.688, -1.046, 22.154], [18.86, -3.679, 22.154], [31.97, 4.973, 22.154], [33.182, 0.083, 22.154], [21.033, -4.055, 24.258], [19.18, -2.174, 24.258], [17.328, -0.293, 24.258], [23.527, -2.926, 24.258], [21.674, -1.046, 24.258], [19.822, 0.835, 24.258], [26.021, -1.798, 24.258], [24.168, 0.083, 24.258], [22.316, 1.964, 24.258], [28.515, -0.67, 24.258], [26.662, 1.211, 24.258], [24.81, 3.092, 24.258], [31.009, 0.459, 24.258], [29.156, 2.34, 24.258], [27.304, 4.22, 24.258], [33.502, 1.587, 24.258], [31.65, 3.468, 24.258], [29.797, 5.349, 24.258]]}, "notes_on_the_results": {"known_limit": "The work to part is the strained film's, while the metal's surface energy is the unstrained one. The contact angle, the cap on the work of adhesion and any interface energy therefore mix the two, and may be biased where the strain changes the film's area by over 5%, as it does in this cell. The size of that bias wasn't calculated. "}, "run_times": ["search of a film's placings with PET-MAD (168 atoms): 151 s on 16 vCPUs (AMD EPYC).", "r²SCAN+rVV10 relaxation of a slab, 5 runs (72 to 168 atoms): 85 to 705 s each on 16 vCPUs (AMD EPYC, Intel Xeon)."]}